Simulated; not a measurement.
{"material": "amorphous Zr₀.₉La₀.₁O₁.₄₂N₀.₃₅ on monolayer WS₂", "family": "amorphous insulators on monolayer channels", "design": {"channel": "WS2", "host": "Zr", "guest": "La", "share": 0.1, "nitrogen": 0.2}, "what": "one periodic stack of amorphous Zr₀.₉La₀.₁O₁.₄₂N₀.₃₅ and monolayer WS₂, with two interfaces", "formula": "La4W12Zr36H8N14O61S24", "method": "A stack is periodic, with one perfect trigonal prismatic sheet of 12 formula units between the two faces of a film of the insulator. The film was melted and quenched alone by the learned potential PET-MAD, with every mass set to 25 u, and four hydrogens on each face, which extra anions balance (two H₂O in an oxide). Restraints kept it within 21 Å, the anions apart, and each hydrogen on an anion near its face. That potential, with D3's dispersion, laid the sheet on the film and set the stack's height. Then r²SCAN+rVV10 relaxed its atoms for up to about eight steps at Γ, and r²SCAN at one other k-point lined up the sheet and the film's middle by the potentials at their atoms. The insulator's edges are medians over 6 cells of the glass alone, which PET-MAD quenched and r²SCAN relaxed. They are from PBE0 with 1/ε∞ of exact exchange, in one snapshot of PET-MAD's zero-point and 300 K vibrations. The sheet is cut from the 2H crystal, as r²SCAN+rVV10 relaxes that. Its edges are the free sheet's in HSE06, each moved as spin–orbit coupling moves r²SCAN's. The code is our DFT code, but for the crystal, the spin–orbit shifts and the glass's ε∞, which are VASP's.", "check_against_measurements": {"summary": "This method failed its check, against 20 barriers for holes by photoemission on MoS₂ and WS₂ of one or more layers. A change of insulator was 1.31 eV off (root mean square), where 0.5 was allowed and predicting no change gives 1.28. The values were 1.0 eV off, and the worst, one each of TiO₂ and ZnO, 2.5 eV. Three changes of channel on silica were 0.95 eV off, against 0.57. Six conduction edges by internal photoemission were from 0.4 eV too low to 1.4 eV too high. These figures are from before hydrogen was tethered to the anions in the melt. The channel's gap, which the barrier for electrons subtracts, is unchecked, as are the density, the permittivity and the bonds.", "properties": {}}, "caveats": ["The barriers rest on the dipoles of the film's faces, which the potential and the assumed amount of hydrogen set, and the standard errors leave that out. The potential feels no long-range field, and nothing keeps a film unpolarised. So a stack's barriers are for the film's middle, between faces whose own can differ by 2 eV. An insulator that is grown on a sheet may meet it quite differently, and its screening of the sheet's gap isn't included.", "A stack has a gap if r²SCAN gives it over 0.3 eV at its one k-point. The others are averaged in, and the mean is unsound if they are the majority.", "By our own rule, a cell is partly crystallised if its cations' strongest Bragg peak is over half a perfect crystal's. Glassy ones have 0.15 to 0.4 of it, and some lie between.", "The hybrid's gaps of these glasses can miss those of real films by about 2 eV either way. Silica's is 9.9 eV against a measured 8.9 (Afanas'ev and Stesmans, 2000).", "The quick quench leaves defects in some films, such as molecules of water, or silicon with under four anions."], "against_photoemission": "This very pair wasn't compared. In the check's ZrO₂ on monolayer WS₂, the barrier for holes is 0.57 eV below one group's measured value. Nitrogen moves the valence edge, and this design may miss by another amount.", "this_stack": {"electron_barrier_ev": 1.677, "hole_barrier_ev": 0.371, "r2scan_gap_at_one_k_point_ev": 1.629}, "mean_of_all_stacks": {"electron_barrier_ev": 1.649, "hole_barrier_ev": 0.398, "percent_with_a_gap": 100.0}, "partly_crystallised": false, "strongest_bragg_peak_of_the_cations": 0.455, "closest_pair_across_without_hydrogen": {"atoms": "S–O", "angstrom": 2.85}, "hydrogens_on_no_anion": 0, "quench_ps": 13.8, "structure_from_learned_potential": {"lattice_angstrom": [[10.97, 0.0, 0.0], [-5.485, 9.5, 0.0], [0.0, 0.0, 22.408]], "sites_fractional": [["W", 0.1594, 0.6502, 0.0668], ["S", 0.8244, 0.315, 0.9985], ["S", 0.8267, 0.3194, 0.139], ["W", 0.3264, 0.9832, 0.0696], ["S", 0.9928, 0.65, 0.9971], ["S", 0.9943, 0.6507, 0.1359], ["W", 0.1593, 0.1504, 0.0694], ["S", 0.8256, 0.8168, 0.9977], ["S", 0.8255, 0.8155, 0.1379], ["W", 0.3264, 0.4821, 0.0683], ["S", 0.9936, 0.15, 0.9991], ["S", 0.9924, 0.1502, 0.1389], ["W", 0.4927, 0.8167, 0.0686], ["S", 0.1602, 0.482, 0.9984], ["S", 0.1581, 0.483, 0.1358], ["W", 0.4929, 0.316, 0.0696], ["S", 0.1611, 0.985, 0.9987], ["S", 0.1574, 0.9813, 0.1389], ["W", 0.6606, 0.6498, 0.0679], ["S", 0.3264, 0.3151, 0.9991], ["S", 0.3263, 0.3174, 0.1393], ["W", 0.828, 0.9832, 0.0686], ["S", 0.4928, 0.6495, 0.9988], ["S", 0.4929, 0.6496, 0.1375], ["W", 0.6597, 0.1508, 0.0699], ["S", 0.3274, 0.8186, 0.9987], ["S", 0.3239, 0.814, 0.1374], ["W", 0.8267, 0.4833, 0.0674], ["S", 0.493, 0.1491, 0.0009], ["S", 0.4932, 0.1498, 0.1396], ["W", 0.9918, 0.8163, 0.0675], ["S", 0.6578, 0.4811, 0.9984], ["S", 0.6624, 0.4841, 0.1378], ["W", 0.9911, 0.3151, 0.0684], ["S", 0.6613, 0.9852, 0.0004], ["S", 0.6611, 0.9829, 0.1378], ["O", 0.2623, 0.2239, 0.8186], ["Zr", 0.5347, 0.0458, 0.8378], ["O", 0.5745, 0.4435, 0.2694], ["Zr", 0.8134, 0.2084, 0.3554], ["O", 0.3778, 0.9157, 0.4075], ["Zr", 0.2029, 0.3848, 0.8163], ["Zr", 0.49, 0.6912, 0.8186], ["O", 0.9138, 0.0947, 0.3753], ["O", 0.1531, 0.0266, 0.3539], ["O", 0.6754, 0.4152, 0.6407], ["Zr", 0.5275, 0.8406, 0.4151], ["O", 0.0724, 0.5643, 0.6644], ["O", 0.6597, 0.2132, 0.2963], ["O", 0.2975, 0.9064, 0.8509], ["O", 0.9244, 0.389, 0.3095], ["O", 0.9068, 0.5194, 0.7751], ["O", 0.0645, 0.9684, 0.4561], ["Zr", 0.5668, 0.5266, 0.6807], ["Zr", 0.8655, 0.8055, 0.6432], ["O", 0.4217, 0.488, 0.8416], ["Zr", 0.5765, 0.4208, 0.4267], ["O", 0.48, 0.9835, 0.6711], ["O", 0.0572, 0.2728, 0.6454], ["Zr", 0.8728, 0.5236, 0.685], ["O", 0.5452, 0.6721, 0.7299], ["O", 0.7283, 0.7954, 0.8213], ["Zr", 0.7335, 0.5352, 0.556], ["Zr", 0.1383, 0.9988, 0.8249], ["Zr", 0.1, 0.1508, 0.4043], ["Zr", 0.3953, 0.2337, 0.5441], ["Zr", 0.1519, 0.9515, 0.272], ["O", 0.6171, 0.3193, 0.514], ["O", 0.6264, 0.0383, 0.3764], ["Zr", 0.8414, 0.3049, 0.7954], ["O", 0.3237, 0.036, 0.5113], ["La", 0.5016, 0.6788, 0.2809], ["O", 0.7767, 0.596, 0.4692], ["N", 0.502, 0.9134, 0.2646], ["O", 0.0202, 0.7849, 0.827], ["O", 0.257, 0.0058, 0.7513], ["O", 0.4792, 0.4493, 0.5109], ["N", 0.0201, 0.4016, 0.8646], ["N", 0.4186, 0.1542, 0.6193], ["O", 0.8272, 0.3016, 0.4331], ["Zr", 0.7519, 0.4292, 0.2851], ["Zr", 0.863, 0.0202, 0.8087], ["Zr", 0.0959, 0.2854, 0.5506], ["Zr", 0.1769, 0.8752, 0.4126], ["O", 0.2739, 0.6002, 0.806], ["O", 0.2132, 0.3079, 0.3452], ["O", 0.0033, 0.9967, 0.7556], ["O", 0.0932, 0.7252, 0.4887], ["Zr", 0.4604, 0.0448, 0.3295], ["O", 0.9804, 0.2376, 0.7772], ["O", 0.4797, 0.3316, 0.7238], ["O", 0.3761, 0.6884, 0.36], ["Zr", 0.7461, 0.2276, 0.5178], ["N", 0.8789, 0.1508, 0.5494], ["O", 0.7395, 0.0339, 0.7292], ["Zr", 0.2205, 0.4966, 0.665], ["Zr", 0.0913, 0.6277, 0.5698], ["Zr", 0.5589, 0.8536, 0.6883], ["O", 0.1608, 0.3192, 0.461], ["O", 0.9276, 0.8447, 0.2819], ["N", 0.0069, 0.7062, 0.3788], ["N", 0.1851, 0.164, 0.5614], ["N", 0.7895, 0.6538, 0.7133], ["Zr", 0.4435, 0.5994, 0.5553], ["Zr", 0.8192, 0.6676, 0.8049], ["Zr", 0.2926, 0.5032, 0.4062], ["N", 0.9188, 0.6567, 0.6044], ["O", 0.246, 0.3874, 0.7318], ["N", 0.2084, 0.5126, 0.5695], ["O", 0.3836, 0.458, 0.6292], ["La", 0.2185, 0.1595, 0.6899], ["O", 0.9327, 0.6032, 0.2614], ["O", 0.4809, 0.8682, 0.7749], ["O", 0.3452, 0.6998, 0.6813], ["O", 0.4739, 0.1736, 0.8777], ["O", 0.5204, 0.8173, 0.5864], ["N", 0.4629, 0.2315, 0.3818], ["O", 0.6746, 0.4887, 0.8402], ["O", 0.6498, 0.8103, 0.3508], ["La", 0.8301, 0.7954, 0.3929], ["O", 0.7484, 0.1203, 0.8502], ["O", 0.3988, 0.6501, 0.4725], ["O", 0.2378, 0.573, 0.2647], ["O", 0.7523, 0.4735, 0.3717], ["N", 0.65, 0.6469, 0.5995], ["Zr", 0.1104, 0.9471, 0.55], ["Zr", 0.3967, 0.3081, 0.316], ["N", 0.6076, 0.2097, 0.7779], ["O", 0.3502, 0.1247, 0.2683], ["Zr", 0.4352, 0.9772, 0.5798], ["O", 0.519, 0.8428, 0.8833], ["O", 0.8201, 0.311, 0.6992], ["Zr", 0.7351, 0.9302, 0.5449], ["O", 0.6842, 0.8336, 0.4661], ["O", 0.6842, 0.1687, 0.6102], ["Zr", 0.491, 0.3169, 0.8203], ["O", 0.1062, 0.5271, 0.3969], ["O", 0.9072, 0.4555, 0.5301], ["N", 0.2317, 0.8464, 0.3061], ["O", 0.9989, 0.0399, 0.8698], ["O", 0.895, 0.8812, 0.5511], ["O", 0.5942, 0.0187, 0.5081], ["O", 0.7657, 0.9331, 0.6391], ["O", 0.072, 0.9418, 0.6403], ["Zr", 0.5769, 0.2096, 0.6848], ["Zr", 0.9379, 0.54, 0.436], ["Zr", 0.0948, 0.6184, 0.313], ["N", 0.475, 0.4968, 0.3778], ["Zr", 0.8468, 0.1564, 0.6563], ["O", 0.2315, 0.8334, 0.5894], ["La", 0.2334, 0.7797, 0.7532], ["H", 0.5923, 0.9802, 0.2425], ["H", 0.1931, 0.5097, 0.2314], ["H", 0.9038, 0.7501, 0.2683], ["H", 0.4238, 0.882, 0.2337], ["H", 0.2762, 0.8472, 0.8857], ["H", 0.5722, 0.8548, 0.9192], ["H", 0.9829, 0.3384, 0.9005], ["H", 0.0521, 0.5024, 0.8802]]}, "structure_after_r2scan": {"lattice_angstrom": [[10.97, 0.0, 0.0], [-5.485, 9.5, 0.0], [0.0, 0.0, 22.408]], "sites_fractional": [["W", 0.1842, 0.6099, 0.0688], ["S", 0.8491, 0.2756, 0.0001], ["S", 0.8527, 0.278, 0.1399], ["W", 0.3519, 0.9445, 0.071], ["S", 0.0178, 0.611, 0.9987], ["S", 0.0197, 0.6104, 0.1389], ["W", 0.1852, 0.1125, 0.0692], ["S", 0.8519, 0.7768, 0.9988], ["S", 0.8511, 0.7767, 0.1395], ["W", 0.3515, 0.4438, 0.0684], ["S", 0.0184, 0.1105, 0.9989], ["S", 0.0181, 0.1108, 0.1396], ["W", 0.5175, 0.7774, 0.0692], ["S", 0.1845, 0.4433, 0.9984], ["S", 0.1846, 0.4429, 0.1383], ["W", 0.5182, 0.2772, 0.0698], ["S", 0.1858, 0.9446, 0.0002], ["S", 0.183, 0.9453, 0.1404], ["W", 0.6856, 0.6109, 0.0693], ["S", 0.3526, 0.2773, 0.9986], ["S", 0.3518, 0.2793, 0.1392], ["W", 0.8524, 0.9434, 0.0692], ["S", 0.5191, 0.6116, 0.9988], ["S", 0.5176, 0.6104, 0.1387], ["W", 0.6842, 0.1101, 0.0708], ["S", 0.35, 0.7786, 0.0001], ["S", 0.3494, 0.7745, 0.1395], ["W", 0.8522, 0.4443, 0.0693], ["S", 0.5183, 0.1092, 0.0011], ["S", 0.5187, 0.1123, 0.1408], ["W", 0.0175, 0.7767, 0.0696], ["S", 0.6847, 0.4434, 0.9993], ["S", 0.6865, 0.4443, 0.1396], ["W", 0.0179, 0.2766, 0.069], ["S", 0.6854, 0.9448, 0.9998], ["S", 0.6859, 0.9424, 0.1395], ["O", 0.264, 0.2125, 0.8243], ["Zr", 0.513, 0.0294, 0.8358], ["O", 0.573, 0.4786, 0.2699], ["Zr", 0.8147, 0.2391, 0.3572], ["O", 0.3763, 0.9393, 0.4014], ["Zr", 0.1759, 0.3488, 0.8189], ["Zr", 0.4451, 0.6788, 0.8113], ["O", 0.9166, 0.1261, 0.3696], ["O", 0.1776, 0.0529, 0.3585], ["O", 0.6764, 0.4307, 0.6411], ["Zr", 0.5316, 0.8675, 0.4144], ["O", 0.0684, 0.5733, 0.6714], ["O", 0.6643, 0.2493, 0.2975], ["O", 0.2631, 0.9062, 0.833], ["O", 0.9256, 0.4265, 0.3147], ["O", 0.8741, 0.5139, 0.7841], ["O", 0.0481, 0.9852, 0.4556], ["Zr", 0.5611, 0.5309, 0.6812], ["Zr", 0.869, 0.8305, 0.656], ["O", 0.3668, 0.4892, 0.8508], ["Zr", 0.5796, 0.4542, 0.4315], ["O", 0.4682, 0.9862, 0.669], ["O", 0.0548, 0.2825, 0.6447], ["Zr", 0.8644, 0.5346, 0.691], ["O", 0.5295, 0.6721, 0.7299], ["O", 0.6954, 0.7916, 0.8258], ["Zr", 0.7413, 0.5662, 0.5615], ["Zr", 0.112, 0.9951, 0.811], ["Zr", 0.0976, 0.17, 0.4014], ["Zr", 0.386, 0.236, 0.5324], ["Zr", 0.1615, 0.9792, 0.2719], ["O", 0.6163, 0.3527, 0.5164], ["O", 0.6299, 0.0643, 0.3749], ["Zr", 0.8188, 0.3025, 0.7967], ["O", 0.3038, 0.0296, 0.5053], ["La", 0.4916, 0.6891, 0.2841], ["O", 0.7778, 0.6243, 0.4737], ["N", 0.5189, 0.942, 0.2653], ["O", 0.9775, 0.8005, 0.8435], ["O", 0.2264, 0.0132, 0.7384], ["O", 0.4466, 0.4578, 0.5105], ["N", 0.006, 0.3839, 0.8628], ["N", 0.4253, 0.1672, 0.6089], ["O", 0.8153, 0.3312, 0.4339], ["Zr", 0.7519, 0.466, 0.2887], ["Zr", 0.8245, 0.004, 0.8053], ["Zr", 0.0943, 0.2987, 0.5499], ["Zr", 0.184, 0.9073, 0.4215], ["O", 0.24, 0.5767, 0.776], ["O", 0.2147, 0.3262, 0.3425], ["O", 0.945, 0.9576, 0.7448], ["O", 0.0828, 0.7507, 0.4967], ["Zr", 0.4651, 0.07, 0.3267], ["O", 0.9423, 0.2313, 0.7603], ["O", 0.4748, 0.3296, 0.7217], ["O", 0.372, 0.7082, 0.3632], ["Zr", 0.7451, 0.252, 0.52], ["N", 0.8809, 0.1715, 0.5381], ["O", 0.711, 0.0224, 0.7319], ["Zr", 0.2142, 0.4964, 0.6804], ["Zr", 0.0882, 0.6362, 0.5761], ["Zr", 0.556, 0.8548, 0.6812], ["O", 0.1583, 0.3324, 0.4596], ["O", 0.9391, 0.8798, 0.2838], ["N", 0.0261, 0.736, 0.3813], ["N", 0.1835, 0.173, 0.5601], ["N", 0.7776, 0.6587, 0.7194], ["Zr", 0.4249, 0.6108, 0.5615], ["Zr", 0.7905, 0.6638, 0.8117], ["Zr", 0.2944, 0.5295, 0.4144], ["N", 0.9202, 0.6754, 0.6141], ["O", 0.2266, 0.3546, 0.7353], ["N", 0.1989, 0.5214, 0.5709], ["O", 0.3674, 0.4578, 0.6363], ["La", 0.2304, 0.1838, 0.6729], ["O", 0.9334, 0.6345, 0.2624], ["O", 0.4545, 0.8586, 0.7686], ["O", 0.3515, 0.7014, 0.6637], ["O", 0.4704, 0.1592, 0.881], ["O", 0.5305, 0.8455, 0.5824], ["N", 0.4744, 0.2645, 0.3871], ["O", 0.633, 0.4845, 0.8439], ["O", 0.6464, 0.8294, 0.3502], ["La", 0.8267, 0.8101, 0.393], ["O", 0.7281, 0.1106, 0.8498], ["O", 0.4039, 0.6816, 0.477], ["O", 0.2244, 0.574, 0.2649], ["O", 0.7568, 0.5267, 0.3728], ["N", 0.6362, 0.6573, 0.6055], ["Zr", 0.0897, 0.9423, 0.5501], ["Zr", 0.4019, 0.3352, 0.3211], ["N", 0.5853, 0.1959, 0.7762], ["O", 0.3616, 0.155, 0.2697], ["Zr", 0.4338, 0.9876, 0.5757], ["O", 0.4828, 0.8292, 0.8805], ["O", 0.8005, 0.3192, 0.7023], ["Zr", 0.7425, 0.9554, 0.5443], ["O", 0.6942, 0.8686, 0.4639], ["O", 0.69, 0.1736, 0.6126], ["Zr", 0.48, 0.296, 0.8191], ["O", 0.1074, 0.5469, 0.4034], ["O", 0.9043, 0.478, 0.5331], ["N", 0.2397, 0.8649, 0.2908], ["O", 0.0015, 0.0874, 0.8513], ["O", 0.8824, 0.8811, 0.5559], ["O", 0.5874, 0.0473, 0.505], ["O", 0.7726, 0.9564, 0.6399], ["O", 0.0723, 0.9535, 0.6395], ["Zr", 0.5728, 0.2161, 0.6809], ["Zr", 0.9421, 0.5671, 0.4385], ["Zr", 0.0997, 0.6475, 0.3138], ["N", 0.4737, 0.5225, 0.3802], ["Zr", 0.8504, 0.1695, 0.67], ["O", 0.2313, 0.8412, 0.5951], ["La", 0.2437, 0.8127, 0.7222], ["H", 0.62, 0.0027, 0.2506], ["H", 0.1718, 0.4732, 0.2619], ["H", 0.9165, 0.7841, 0.2715], ["H", 0.4552, 0.9241, 0.2294], ["H", 0.2209, 0.8365, 0.8641], ["H", 0.5561, 0.8386, 0.9073], ["H", 0.9707, 0.3275, 0.9014], ["H", 0.0452, 0.487, 0.8738]]}, "definitions": "The barrier for holes is the channel's valence edge less the insulator's, and that for electrons is the insulator's conduction edge less the channel's. By our own rule, the glass's valence edge passes over one filled level for every 20 anions, which in oxides usually puts it 0.2 to 0.7 eV under the highest, and with nitrogen can put it further. Its conduction edge passes over up to as many empty levels that are spread over fewer than ten atoms.", "run_times": ["r²SCAN and HSE06 on the channel in our DFT code, 2 runs (3 to 12 atoms): 22 to 28 s each on 16 vCPUs (AMD EPYC, Intel Xeon).", "melt, quench and vibrations of the glass with PET-MAD, 6 runs (108 atoms): 1,938 to 2,370 s each on 4 vCPUs (AMD EPYC).", "r²SCAN relaxation of the glass in our DFT code, 6 runs (108 atoms): 148 to 864 s each on 16 vCPUs (AMD EPYC, Intel Xeon).", "levels of the glass in our DFT code, once with HSE06 and twice with dielectric-dependent PBE0, 6 runs (108 atoms): 274 to 532 s each on 16 vCPUs (AMD EPYC, Intel Xeon).", "melt and quench of the film with PET-MAD, 16 runs (123 atoms): 1,666 to 1,966 s each on 4 vCPUs (AMD EPYC).", "relaxation of the sheet on the film with PET-MAD and D3, 16 runs (159 atoms): 408 to 501 s each on 4 vCPUs (AMD EPYC).", "r²SCAN+rVV10 relaxation of the stack in our DFT code, 16 runs (159 atoms): 70 to 209 s each on 16 vCPUs (AMD EPYC, Intel Xeon)."]}